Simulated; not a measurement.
{"formula": "CaMg3In2", "space_group": "C2/m", "property": "Bader charges", "method": {"name": "r²SCAN, with Bader's analysis of the density", "program": "our DFT code", "known_error": "In our tests on over 100 crystals, our DFT code's and VASP's mean charges of an element differed by 0.01 e in the median, and by about 0.3 e at most, in perchlorates, where our DFT code's match a calculation with all the electrons."}, "notes": ["Sites are numbered by element in the order of the structure's list, and are given only where an element's atoms differ by 0.05 e or more.", "A Bader charge is not an oxidation state: in a salt it's usually smaller, and in an alloy it also counts how the atoms share the space.", "Our own script averages the atoms' charges, and gives any maximum of the density on a bond between two like atoms of a non-metal or metalloid to those atoms.", "Electrons between the atoms, as in an electride, count as an atom's unless the density has a maximum there."], "structure": {"cell": {"a": 17.447, "b": 4.753, "c": 7.754, "beta": 110.15}, "sites": [["Ca", "4i", 0.1166, 0, 0.1772], ["Mg", "4i", 0.072, 0, 0.697], ["Mg", "4i", 0.3048, 0, 0.0871], ["Mg", "4i", 0.372, 0, 0.5024], ["In", "4i", 0.2371, 0, 0.672], ["In", "4i", 0.4815, 0, 0.169]], "relaxed_in": "r²SCAN", "starting_structure": "a calculated one from the Alexandria database"}, "values": {"mean_charges_e": {"Ca": 1.34, "Mg": 1.2, "In": -2.47}, "charges_of_unlike_sites_e": {"Mg1": 1.17, "Mg2": 1.15, "Mg3": 1.27, "In1": -2.64, "In2": -2.29}, "mean_basin_volumes_Å3": {"Ca": 16.1, "Mg": 11.2, "In": 50.7}}, "ground_state": {"method": "r²SCAN", "program": "our DFT code", "energy_above_hull_meV_per_atom": 31, "magnetic_order": "none"}, "run_times": {"this_property": ["Our DFT code, r²SCAN single point with Bader charges (12 atoms, 360 k-points): 16 s on 16 vCPUs (AMD EPYC)."]}}